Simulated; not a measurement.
{"formula": "Tl3TaSe3S", "space_group": "R3m", "property": "refractive index and optical absorption", "method": {"name": "r²SCAN with spin–orbit coupling, by independent particles, with the shift that would give HSE06's gap without the coupling, and without excitons, local fields or phonons", "program": "dft", "known_error": "In our tests it missed 15 measured gaps of compounds of Tl, Pb or Bi by 0.4 eV on average, mostly too low, and eight refractive indices were 4% too high."}, "notes": ["Each transition is smeared by 0.1 eV, which limits how well an onset is placed.", "The remaining notes are on the crystal's structure and ground state.", "The gap in r²SCAN+rVV10 is typically 20 to 30% too narrow, by our tests.", "With spin–orbit coupling a gap in r²SCAN+rVV10 is usually too narrow, so it needn't be nearer the real one than the gap without."], "values": {"refractive_index_at_long_wavelengths": 2.78, "electronic_permittivity": 7.7, "refractive_index_at_589_nm": 3.14, "refractive_index_at_589_nm_by_polarisation": {"across c": 3.13, "along c": 3.16}, "birefringence_at_long_wavelengths": 0.021, "birefringence_at_589_nm": 0.037, "abbe_number": null, "onset_of_direct_absorption_at_1_per_μm_eV": 2.48, "onset_above_band_gap_eV": 0.23, "onset_of_direct_absorption_at_10_per_μm_eV": 2.85, "direct_absorption_at_589_nm_per_μm": 0, "efficiency_of_an_ideal_solar_cell_0.5_μm_thick_by_direct_absorption_percent": 11.8}, "structure": {"cell": {"a": 11.182, "c": 6.631}, "sites": [["Tl", "9b", 0.1596, 0.8404, 0], ["Ta", "3a", 0, 0, 0.6434], ["Se", "9b", 0.1178, 0.8822, 0.5282], ["S", "3a", 0, 0, 0.9839]], "relaxed_in": "r²SCAN+rVV10", "starting_structure": "a calculated one from the Open Quantum Materials Database"}, "ground_state": {"method": "r²SCAN+rVV10", "program": "dft", "energy_above_hull_meV_per_atom": 0, "magnetic_order": "none"}, "notes_on_the_results": {"notes": ["Every transition is moved up by 0.32 eV, which without the coupling would make the least direct gap 2.68 eV, as in HSE06. The coupling narrows r²SCAN's least direct gap by 0.29 eV, to 2.08 eV, which the shift makes 2.40 eV. It narrows r²SCAN's band gap by 0.43 eV, and the same change turns the 2.68 eV in HSE06 into 2.25 eV.", "The polarisations' onsets lie close together: their spread, from where one reaches 1 per μm to where all do, is 0.04 eV.", "Up to 9 eV, the mean ε₂, smoothed by 0.1 eV, has a peak of 14 at 3.7 eV.", "The mean index rises by 0.4646 from 656 to 486 nm, for an Abbe number of 4.6, which doesn't count, since the crystal absorbs at or near those wavelengths.", "Sunlight (AM1.5G) offers 9.7 mA/cm² above the band gap of 2.25 eV, of which a film 500 nm thick on a mirror, with no reflection at its front, absorbs 6.6 by direct transitions. With only the radiative loss of a perfect absorber with that gap, a film's efficiency would be 11.8%.", "Without the coupling, by the same functional and shift, absorption would reach 1 per μm at 2.81 eV, which is 0.13 eV above its band gap of 2.68 eV; the spread between polarisations would be 0.09 eV; the index at 589 nm would be 3.03; a film's efficiency would be 7.1%."]}, "run_times": {"this_property": ["r²SCAN single point, 2 runs (8 atoms): 17 s (54 k-points) and 19 s (6×6×6 k-mesh) on 4 vCPUs (Intel Xeon).", "r²SCAN single point with band energies, 2 runs (8 atoms, 54 k-points): 13 s (bands at 18 k-points) and 27 s (bands at 38 k-points) on 4 vCPUs (Intel Xeon).", "HSE06 single point with band energies (8 atoms, 54 k-points, bands at 3 k-points): 21 s on 16 vCPUs (AMD EPYC).", "r²SCAN+SOC single point with band energies (8 atoms, 54 k-points, with a search for the band edges over many further k-points): 8 s on 16 vCPUs (AMD EPYC).", "r²SCAN+SOC single point with independent-particle optics (8 atoms, 80 k-points, 5,120-point k-mesh for the optics, 202 bands): 7.6 min on 16 vCPUs (AMD EPYC).", "r²SCAN single point with independent-particle optics (8 atoms, 80 k-points, 5,120-point k-mesh for the optics, 101 bands): 78 s on 16 vCPUs (AMD EPYC).", "r²SCAN single point with independent-particle optics (8 atoms, 80 k-points, 101 bands, k·p interpolation between the k-points): 78 s on 4 vCPUs (Intel Xeon).", "Together these used 2.7 vCPU-hours."]}}